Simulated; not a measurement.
{"formula": "La2O3", "space_group": "Ia-3", "property": "a dopant's or impurity's charge states, levels and formation energy", "of": {"defect": "interstitial K"}, "series": ["Guests between the atoms in La2O3 (Ia-3)", "K between the atoms in different crystals"], "results": {"r²SCAN": {"method": {"name": "r²SCAN supercell at one k-point, searched from several starting structures in PBEsol, corrected for its size, and set against HSE06's band edges, with the energies of the states that are stable or nearly so from a larger supercell of 160 atoms", "program": "VASP 6.6.1 for the supercells and the alignment of the band edges, and our DFT code for the host's permittivities, gap in HSE06 and competing phases, with our own scripts for the search, the relaxations and the size correction", "known_error": "As it's run here, against 10 measured levels of interstitials (all in Si or Ge), this method was 0.08 eV off on average, or 7% of the gap (18% at worst), where guessing mid-gap is 27% off. Any that it didn't find in the gap (2) count as at its edge. That passed our mark. The tests of the method as it's run here weren't blind: the calculation, and our rules for which values count, were refined after results on those cases had been seen, though nothing was fitted to them. Formation energies were checked only for 8 interstitial 3d metals in Si, and were 0.43 eV (16%) from measured ones on average, and mostly too low.", "formation_energies": "They are VASP's, all raised by 0.02 eV, which is our DFT code's difference from it on single points at a charge of +1, each with its own elements. That is because VASP's PAW files here are lighter."}, "values": {"host_band_gap_in_HSE06_eV": 4.92, "stable_charges": [1, 0], "further_charges_may_be_stable": true, "transition_levels": [{"charges": "+1/0", "above_valence_band_eV": null, "below_conduction_band_eV": null}], "formation_energy_with_fermi_level_at_valence_band_top_eV": {"+1": -1.33, "0": null}, "formation_energy_with_fermi_level_in_mid_gap_eV": 1.13, "growth_for_these_energies": {"favours_the_defect": "most", "chemical_potentials_from_elements_at_0_K_eV": {"K": 0.0}, "in_equilibrium_with": ["elemental K"]}, "unpaired_electrons": {"+1": 0, "0": 1}}, "bader_charges": {"method": "Bader's partition of r²SCAN's density in our DFT code, on VASP's structures and spins, in units of e. They are usually much smaller than formal charges.", "by_the_cell's_charge": {"+1": {"guest": 0.75, "nearest_neighbours": [{"element": "La", "count": 4, "mean_charge": 2.07, "in_the_perfect_crystal": 2.1}, {"element": "O", "count": 6, "mean_charge": -1.4, "in_the_perfect_crystal": -1.4}]}}}, "second_code": {"method": "Our DFT code repeated the stable states in r²SCAN as single points on VASP's structures and spins, with its own PAW files and its own energies of the elements. It then searched each for a lower electronic state, with the spin free and the atoms held. The structures, the band edges, any change in a larger supercell and any hydrogen-like estimate are taken from the first calculation, so those aren't checked. For a localised carrier only the closed shell at its structure was repeated, since its energy is taken from that.", "formation_energy_from_the_elements_in_mid_gap": {"VASP_eV": 1.11, "dft_eV": 1.13, "difference_as_percent": 1.4}, "search_by_charge": {"+1": "It found no state more than 0.05 eV lower."}}}, "HSE06": {"method": {"name": "HSE06 supercell at one k-point, with the atoms relaxed from where r²SCAN left them after a search in PBEsol, and corrected for its size, with r²SCAN's changes of energy in a larger supercell of 160 atoms", "program": "Our DFT code, after the semilocal runs in VASP 6.6.1, with our own scripts for the search, the relaxations and the size correction", "known_error": "As it's run here, against 9 measured levels of interstitials (all in Si or Ge), this method was 0.13 eV off on average, or 12% of the gap (28% at worst), where guessing mid-gap is 26% off. Any that it didn't find in the gap (2) count as at its edge. That missed our pass mark, since it lacked over a fifth of the levels. It gave no value for 1 more. The tests of the method as it's run here weren't blind: the calculation, and our rules for which values count, were refined after results on those cases had been seen, though nothing was fitted to them."}, "values": {"host_band_gap_eV": 4.94, "stable_charges": null, "transition_levels": [{"charges": "+1/0", "above_valence_band_eV": null, "below_conduction_band_eV": null}]}}, "DD-RSH-CAM": {"method": {"name": "DD-RSH-CAM supercell at one k-point, with the atoms relaxed from where r²SCAN left them after a search in PBEsol, and corrected for its size, with r²SCAN's changes of energy in a larger supercell of 160 atoms", "program": "Our DFT code, after the semilocal runs in VASP 6.6.1, with our own scripts for the search, the relaxations and the size correction", "known_error": "As it's run here, against 9 measured levels of interstitials (all in Si or Ge), this method was 0.23 eV off on average, or 20% of the gap (54% at worst), and mostly too high, where guessing mid-gap is 26% off. Any that it didn't find in the gap (2) count as at its edge. That missed our pass mark, since it lacked over a fifth of the levels. It gave no value for 1 more. The tests of the method as it's run here weren't blind: the calculation, and our rules for which values count, were refined after results on those cases had been seen, though nothing was fitted to them."}, "values": {"host_band_gap_eV": 6.22, "stable_charges": null, "transition_levels": [{"charges": "+1/0", "above_valence_band_eV": null, "below_conduction_band_eV": null}]}}}, "agreement": "This defect has settled charges or levels only in r²SCAN, so no other functional confirms them.", "formation_energy_from_the_elements_in_mid_gap": {"about": "The guest comes from its element at 0 K, and any atom that it replaces returns to its own, so no compound limits their chemical potentials. The Fermi level is in the middle of HSE06's gap, and each method has its own lowest charge there. The elements have r²SCAN's structures and magnetic orders in each method, but for weak moments and moves worth under 0.05 eV, and any change that r²SCAN found in a larger supercell is added in each. Unless it's noted otherwise, the r²SCAN and rev-vdW-DF2 values are VASP's, shifted by our DFT code's difference from it on single points in r²SCAN. The HSE06 value comes from the same code and supercells as its levels, with no dispersion forces. The rev-vdW-DF2 value comes from single points in VASP on r²SCAN's structures and spins, at each charge within 0.5 eV of the lowest in r²SCAN. HSE06's and rev-vdW-DF2's formation energies haven't been checked against measurements.", "r²SCAN": {"program": "VASP, shifted towards our DFT code", "charge": 1, "energy_eV": 1.13}, "HSE06": {"program": "our DFT code", "charge": 1, "energy_eV": 1.45, "by_charge_with_fermi_level_at_valence_band_top_eV": {"+1": -1.02}}, "rev-vdW-DF2": {"program": "VASP, shifted towards our DFT code", "charge": 1, "energy_eV": 1.18}, "agreement": {"on_the_sign": "they agree", "spread_eV": 0.32, "spread_as_percent_of_the_mean_size": 26}}, "explaining_quantities": {"about": "These are for the first supercell, and the charges that came out stable, except those whose energy is only an estimate. Each functional relaxes from the last one's structure, and stops once it's predicted to gain under 8 meV more (16 in r²SCAN, after its first step), so distances may be a few hundredths of an Å off its own minimum, or still the last one's. One k-point can split bonds that should be equal, by as much as 6% for a soft centre in a narrow gap, and so a splitting of that size doesn't show a real distortion. A guest's move off its site may be false too. Orbitals are Kohn–Sham ones at the supercell's one k-point, which misses the band edges, and count from that functional's own valence-band top with no correction for the cell's charge, so they aren't transition levels. The nearest atoms needn't all be bonded.", "host_band_edges_on_r²SCAN's_structure_with_the_mean_potentials_aligned": {"r²SCAN": {"valence_band_top_eV": 0.0, "conduction_band_bottom_eV": 3.9}, "HSE06": {"valence_band_top_eV": -0.68, "conduction_band_bottom_eV": 4.25}}, "host_static_permittivity_in_r²SCAN_principal_values": [17.3, 17.3, 17.3], "r²SCAN": {"moments_and_shares": "within VASP's atomic spheres", "by_charge": {"+1": {"no_atom_moved_in_this_functional": true, "nearest_atoms_Å": {"O": [2.59, 2.59, 2.59, 2.66, 2.66, 2.66], "La": [2.87, 2.87, 2.87, 2.87]}, "largest_move_of_a_host_atom_Å": 0.4, "the_cell's_moment_μB": 0, "highest_filled_orbital": {"eV": -0.11, "percent_on_the_guest": 0}, "lowest_empty_orbital": {"eV": 4.08, "percent_on_the_guest": 5}}, "0": {"is_settled": false, "nearest_atoms_Å": {"O": [2.57, 2.57, 2.57, 2.7, 2.7, 2.7], "La": [2.89, 2.9, 2.9, 2.91]}, "largest_move_of_a_host_atom_Å": 0.54, "percent_of_the_trapped_carrier_on_the_guest": 4}}}, "HSE06": {"moments_and_shares": "Hirshfeld's and Voronoi's, in our DFT code", "by_charge": {"+1": {"is_settled": false, "nearest_atoms_Å": {"O": [2.59, 2.59, 2.59, 2.66, 2.66, 2.66], "La": [2.87, 2.88, 2.88, 2.88]}, "largest_move_of_a_host_atom_Å": 0.4, "the_cell's_moment_μB": 0, "highest_filled_orbital": {"eV": -0.11, "percent_on_the_guest": 0}, "lowest_empty_orbital": {"eV": 5.15, "percent_on_the_guest": 2}}, "0": {"is_settled": false, "nearest_atoms_Å": {"O": [2.58, 2.58, 2.58, 2.7, 2.7, 2.71], "La": [2.89, 2.91, 2.91, 2.91]}, "largest_move_of_a_host_atom_Å": 0.53, "the_cell's_moment_μB": 1, "moment_on_the_guest_μB": 0.02, "highest_filled_orbital": {"eV": 3.67, "percent_on_the_guest": 2}, "lowest_empty_orbital": {"eV": 5.19, "percent_on_the_guest": 0}}}}, "DD-RSH-CAM": {"moments_and_shares": "Hirshfeld's and Voronoi's, in our DFT code", "by_charge": {"+1": {"is_settled": false, "nearest_atoms_Å": {"O": [2.59, 2.59, 2.59, 2.66, 2.66, 2.66], "La": [2.86, 2.88, 2.88, 2.88]}, "largest_move_of_a_host_atom_Å": 0.39, "the_cell's_moment_μB": 0, "highest_filled_orbital": {"eV": -0.11, "percent_on_the_guest": 0}, "lowest_empty_orbital": {"eV": 6.46, "percent_on_the_guest": 2}}, "0": {"is_settled": false, "nearest_atoms_Å": {"O": [2.57, 2.58, 2.58, 2.7, 2.7, 2.71], "La": [2.88, 2.91, 2.91, 2.91]}, "largest_move_of_a_host_atom_Å": 0.52, "the_cell's_moment_μB": 1, "moment_on_the_guest_μB": 0.02, "highest_filled_orbital": {"eV": 4.15, "percent_on_the_guest": 2}, "lowest_empty_orbital": {"eV": 6.49, "percent_on_the_guest": 0}}}}}, "structure": {"host": {"relaxed_in": "r²SCAN", "relaxed_by": "our DFT code", "cell": {"a": 11.379}, "sites": [["La", "8a", 0, 0, 0], ["La", "24d", 0.2789, 0, 0.25], ["O", "48e", 0.102, 0.1393, 0.6285]], "starting_structure": "a calculated one from the Materials Project"}, "defect_in_r²SCAN": {"supercell_vectors_Å": [[0.0, 0.0, -11.379], [0.0, 11.379, 0.0], [11.379, 0.0, 0.0]], "the_16_nearest_atoms_from_the_guest_by_charge_Å": {"+1": [["O", -2.59, 0.11, 0.01], ["O", 0.01, -2.59, 0.11], ["O", 0.11, 0.01, -2.59], ["O", -0.27, 2.65, 0.03], ["O", 2.65, 0.03, -0.27], ["O", 0.03, -0.27, 2.65], ["La", 1.52, 1.88, -1.54], ["La", 1.87, -1.55, 1.52], ["La", -1.55, 1.52, 1.88], ["La", -1.66, -1.66, -1.66], ["O", 3.11, 0.1, 2.8], ["O", 2.8, 3.11, 0.1], ["O", 0.1, 2.79, 3.12], ["O", -0.28, -3.06, -2.93], ["O", -2.93, -0.28, -3.06], ["O", -3.06, -2.93, -0.28]], "0, not settled": [["O", 0.08, -2.56, 0.21], ["O", 0.2, 0.09, -2.56], ["O", -2.56, 0.21, 0.09], ["O", 2.69, 0.11, -0.18], ["O", -0.18, 2.69, 0.11], ["O", 0.11, -0.19, 2.69], ["La", -1.68, -1.67, -1.67], ["La", -1.46, 1.59, 1.94], ["La", 1.59, 1.93, -1.47], ["La", 1.93, -1.47, 1.6], ["O", -0.17, -3.0, -2.87], ["O", -2.87, -0.16, -3.01], ["O", -3.01, -2.87, -0.16], ["O", 2.87, 3.19, 0.18], ["O", 3.19, 0.17, 2.87], ["O", 0.18, 2.87, 3.19]]}}}, "notes": {"on all the methods": ["Charges from +1 to −1 were calculated, in a supercell of 80 atoms whose images lie 11.4 Å apart. There, at one mean-value k-point, away from Γ, VASP relaxed 32 defect structures with PBEsol, and then, with r²SCAN, the best at each charge that the defect held. A relaxation stops, often at its first step in the second functional, once it is predicted to gain under 4 meV more in the first or 8 meV in the second (16 after its first step), and that gain is counted. One that runs out of steps may have up to 50 meV left. The size correction (after Kumagai and Oba) uses a static permittivity of 17.3. Of the structures in PBEsol, 24 began from random places, at charges of +1 and 0. Where PBEsol left other forms near the best there, the lowest few were relaxed in r²SCAN too. That stage found no clearly lower state that is counted.", "Much of the conduction-band bottom lies on La, whose 4f levels r²SCAN misplaces, so the defect's levels are less sure than usual.", "Only its likeliest places and some random ones were calculated, so a lower one may have been missed.", "A guest that takes a host atom's site, and leaves that atom between the others, can count as this defect too, but the search often misses such forms. The values aren't compared with those of the two as separate defects, which may cost less.", "Only the nearest neighbours are listed, so longer bonds may be left out.", "Every value leaves out spin–orbit coupling, which in r²SCAN hardly changes the host's gap.", "The host was relaxed with its symmetry kept. On a coarser k-mesh that both codes took, VASP's gap with the supercell's PAW files differs from our DFT code's in HSE06 by +0.018 eV (+0.4%), and in DD-RSH-CAM by −0.001 eV (+0.0%).", "DD-RSH-CAM's share of exact exchange comes from the electronic permittivity in r²SCAN, and wasn't made self-consistent. Fitted to the screening in the random-phase approximation on r²SCAN's bands, its inverse range is 1.35 Å⁻¹.", "The search can still miss a lower structure. In 91 settled defects of a random sample, twelve further random starting structures at each charge that they held lowered the least energy at some Fermi level by over 0.1 eV in 11, in r²SCAN's first supercell. The median of those falls was 0.4 eV (17% of the gap), and the largest 1.9 eV. Counting unstable charges too, 27 of 424 states fell by over 0.1 eV. This record's values include no such further random structures.", "To scale any error here, 0.1 eV is 2% of this crystal's gap in HSE06. The tests and other runs of ours that the methods' notes cite mostly used earlier builds of the programs."], "on r²SCAN": ["Aligned by the mean electrostatic potential, HSE06's valence-band top lies 0.67 eV below r²SCAN's, and its conduction-band bottom 0.35 eV above r²SCAN's, whose gap is 3.90 eV with the supercell's settings. Unless it is said below, a deep level stays put while those edges move, so its depth changes by that edge's shift.", "With r²SCAN, VASP also relaxed the states that are stable or nearly so in a larger supercell, of 160 atoms whose images lie 16.1 Å apart, and corrected them likewise. That changed their energies by −0.02 eV at +1, +0.01 eV at 0 and −0.04 eV at 0 with the electron trapped. The results include those changes, while the structures and the relaxation that follows a capture are the first cell's. Any other charge takes the change of the nearest one that was repeated without a trapped carrier. Counting from the valence-band top, the first cell alone gave (+1/0) at 4.11 eV. Not all of that is settled.", "It isn't known whether the defect can turn negative.", "At a charge of +1, it has 6 O at 2.59 to 2.66 Å and 4 La at 2.87 Å. At a charge of 0 the defect has the localised electron. It is shared by two La, which close from 3.98 to 3.80 Å and hold 33% and 15% of its orbital.", "The following capture's numbers are only for information, and aren't settled, since the energy of one of its two charges isn't. At a charge of 0 the defect can capture a hole from the valence-band top, which frees 4.09 eV. The atoms then move, by 3.0 amu^½ Å in mass-weighted distance, and give 0.88 eV to phonons, so the emission peaks at 3.21 eV. Of that relaxation, 0.27 eV is the correction for the cell's size, mostly for the ions' polarisation beyond it. The motion and its forces are only those within the cell. By the forces that set off that motion, the phonons' mean energy is 45 meV, and so the Huang–Rhys factor is 19. That makes the band 0.47 eV wide at half its height in the cold, and 0.56 eV at 300 K. The two states' parabolas cross 2.9 eV up, which is the classical barrier to capture without light. Any error in HSE06's gap passes into these energies.", "At a charge of 0 the electron settles on La, whose empty 4f levels r²SCAN puts too low, so that charge's energy and levels aren't settled.", "These numbers aren't settled, and are only for information. With the Fermi level at the valence-band top, the formation energy came out at 2.76 eV at a charge of 0. A localised carrier's energy is from an orbital of the distorted cell without it, and moves with its band edge from r²SCAN to HSE06. Counted from the valence-band top, the runs put the level (+1/0) at 4.09 eV.", "With the Fermi level less than 1.33 eV above the valence-band top its energy is below zero, so it would form until it had pushed the Fermi level back.", "HSE06 often makes so wide a gap too narrow, by a few tenths of an eV or, in the widest, by over 2 eV, so levels may lie further from one edge or both than is given, and one just inside the true gap may be missed. The edges' error also passes into the formation energies of charged states, and of those with a shallow or localised carrier.", "The chemical potentials rest on energies at 0 K in r²SCAN, by our DFT code, of the elements, the host and any competing phases, each relaxed within its symmetry and searched for lower magnetic states in small cells. Those phases were picked from lists of known and predicted crystals by earlier calculations and learned potentials' estimates, so one may have been missed. Unmeasured cells that seem to be only the host with a little of the guest weren't counted."], "on HSE06": ["Our DFT code then relaxed the perfect cell and three of the defect's structures in HSE06, on the same lattice. The perfect cell's atoms moved by up to 0.01 Å, which gained 0.01 eV, and the defect's structures were given the same moves beforehand. The valence-band top and the gap of 4.94 eV are HSE06's by our DFT code for the crystal's own cell, whose atoms were relaxed likewise, but on a k-mesh and with its symmetry kept. That widened the gap by 0.02 eV.", "The study in r²SCAN has these doubts. At a charge of 0 the electron settles on La, whose empty 4f levels r²SCAN puts too low, so that charge's energy and levels aren't settled. The hybrid started only from its structures, so a level beside a charge of 0 isn't settled here either.", "At each structure's end our DFT code searched for a lower electronic state, with the net spin free. The atoms were held in that search, so it can miss a state that is lower only once they have moved. For the states that count it found none more than 0.03 eV lower.", "With r²SCAN, VASP also relaxed the states that are stable or nearly so in a larger supercell, of 160 atoms whose images lie 16.1 Å apart, and corrected them likewise. That changed their energies by −0.02 eV at +1 and −0.04 eV at 0. HSE06 wasn't run in that cell, and its energies at those charges are given the same changes. Any other charge takes the change of the nearest one that was repeated without a trapped carrier. Where its own electron is spread and not trapped, that state takes the change of the one without it.", "As the Fermi level rises through the gap, the defect's charge seems to go from +1 to 0. (+1/0) isn't settled, and came out 4.22 eV above the valence-band top and 0.73 eV below the conduction-band bottom. No negative state was found to be stable in the gap (but no starting structure put a second electron into the first one's distortion).", "Counting from the valence-band top, the study from r²SCAN's energies, in HSE06's gap of 4.92 eV on r²SCAN's structure, has (+1/0) at 4.09 eV. That study's energy at a charge of 0 isn't plain r²SCAN's, whose self-interaction tends to spread a carrier. The trapped electron's energy is taken from its orbital, as calculated in the same structure without that carrier. Not all of that study's levels are settled.", "At a charge of +1, it has 6 O at 2.59 to 2.66 Å and 4 La at 2.88 Å. At a charge of 0, with one unpaired electron and 80% of the atoms' spin on four La, it has 6 O at 2.58 to 2.71 Å and 4 La at 2.90 Å.", "The defect's own relaxation in HSE06 gained 0.00 eV at +1 and 0.01 eV at 0. With self-interaction taken out, the study in r²SCAN traps an electron 0.83 eV from the conduction-band bottom, at a charge of 0. Methods can differ by half an eV or more on such a carrier, even on one structure.", "The following capture's numbers are only for information, and aren't settled, since its level isn't. At a charge of 0 the defect can capture a hole from the valence-band top, which frees 4.22 eV. The atoms then move, by 3.0 amu^½ Å in mass-weighted distance, and give 0.86 eV to phonons, so the emission peaks at 3.36 eV. Of that relaxation, 0.20 eV is the correction for the cell's size, mostly for the ions' polarisation beyond it. The motion and its forces are only those within the cell. By the forces that set off that motion, the phonons' mean energy is 48 meV, and so the Huang–Rhys factor is 18. That makes the band 0.48 eV wide at half its height in the cold, and 0.56 eV at 300 K. The two states' parabolas cross 3.3 eV up, which is the classical barrier to capture without light. Any error in HSE06's gap passes into these energies.", "HSE06 often makes so wide a gap too narrow, by a few tenths of an eV or, in the widest, by over 2 eV, so levels may lie further from one edge or both than is given, and one just inside the true gap may be missed."], "on DD-RSH-CAM": ["Our DFT code then relaxed the perfect cell and three of the defect's structures in DD-RSH-CAM, on the same lattice. The perfect cell's atoms moved by up to 0.01 Å, which gained 0.02 eV, and the defect's structures were given the same moves beforehand. The valence-band top and the gap of 6.22 eV are DD-RSH-CAM's by our DFT code for the crystal's own cell, whose atoms were relaxed likewise, but on a k-mesh and with its symmetry kept. That widened the gap by 0.03 eV. DD-RSH-CAM's share of exact exchange falls from 100% at short range to 25% at long range, which is the inverse of the crystal's electronic permittivity, and is half way between at 0.4 Å.", "The study in r²SCAN has these doubts. At a charge of 0 the electron settles on La, whose empty 4f levels r²SCAN puts too low, so that charge's energy and levels aren't settled. The hybrid started only from its structures, so a level beside a charge of 0 isn't settled here either.", "At each structure's end our DFT code searched for a lower electronic state, with the net spin free. The atoms were held in that search, so it can miss a state that is lower only once they have moved. For the states that count it found none more than 0.03 eV lower.", "With r²SCAN, VASP also relaxed the states that are stable or nearly so in a larger supercell, of 160 atoms whose images lie 16.1 Å apart, and corrected them likewise. That changed their energies by −0.02 eV at +1 and −0.04 eV at 0. DD-RSH-CAM wasn't run in that cell, and its energies at those charges are given the same changes. Any other charge takes the change of the nearest one that was repeated without a trapped carrier. Where its own electron is spread and not trapped, that state takes the change of the one without it.", "As the Fermi level rises through the gap, the defect's charge seems to go from +1 to 0. (+1/0) isn't settled, and came out 5.11 eV above the valence-band top and 1.10 eV below the conduction-band bottom. No negative state was found to be stable in the gap (but no starting structure put a second electron into the first one's distortion).", "Counting from the valence-band top, the study from r²SCAN's energies, in HSE06's gap of 4.9 eV, has (+1/0) at 4.09 eV. That puts (+1/0) 0.83 eV below HSE06's conduction-band bottom. That study's energy at a charge of 0 isn't plain r²SCAN's, whose self-interaction tends to spread a carrier. The trapped electron's energy is taken from its orbital, as calculated in the same structure without that carrier. Not all of that study's levels are settled.", "At a charge of +1, it has 6 O at 2.59 to 2.66 Å and 4 La at 2.87 Å. At a charge of 0, with one unpaired electron and 80% of the atoms' spin on four La, it has 6 O at 2.57 to 2.71 Å and 4 La at 2.88 to 2.91 Å.", "The defect's own relaxation in DD-RSH-CAM gained 0.00 eV at +1 and 0.02 eV at 0. With self-interaction taken out, the study in r²SCAN traps an electron 0.83 eV from the conduction-band bottom, at a charge of 0. Methods can differ by half an eV or more on such a carrier, even on one structure.", "The following capture's numbers are only for information, and aren't settled, since its level isn't. At a charge of 0 the defect can capture a hole from the valence-band top, which frees 5.11 eV. The atoms then move, by 3.1 amu^½ Å in mass-weighted distance, and give 0.91 eV to phonons, so the emission peaks at 4.21 eV. Of that relaxation, 0.20 eV is the correction for the cell's size, mostly for the ions' polarisation beyond it. The motion and its forces are only those within the cell. By the forces that set off that motion, the phonons' mean energy is 49 meV, and so the Huang–Rhys factor is 18. That makes the band 0.50 eV wide at half its height in the cold, and 0.58 eV at 300 K. The two states' parabolas cross 4.9 eV up, which is the classical barrier to capture without light. Any error in DD-RSH-CAM's gap passes into these energies.", "In our tests on oxides of Zn, Cd or main-group metals, DD-RSH-CAM's gap was usually wider than the measured one, in nine of them by 0.7 eV on average. So this gap may be too wide, and levels may lie nearer one edge or both than is given."]}, "run_times": ["HSE06 single point, with a search for lower states, in our DFT code (80 atoms): 20 s on one H100.", "HSE06 relaxation, with a search for lower states, in our DFT code (80 atoms): 20 s on one H100.", "HSE06 band edges of the host in our DFT code (40 atoms): 65 s on 16 vCPUs (Intel Xeon).", "HSE06 relaxation of the host's own cell in our DFT code (40 atoms): 213 s on 8 vCPUs (Intel Xeon).", "HSE06 band edges of the host in our DFT code (40 atoms): 107 s on 8 vCPUs (AMD EPYC).", "HSE06 relaxation, with a search for lower states, in our DFT code, 3 runs (81 atoms): 806 to 1,528 s each on 8 vCPUs (AMD EPYC, Intel Xeon).", "DD-RSH-CAM single point, with a search for lower states, in our DFT code, 2 runs (80 to 81 atoms): 496 to 868 s each on 8 vCPUs (AMD EPYC, Intel Xeon).", "DD-RSH-CAM relaxation, with a search for lower states, in our DFT code, 4 runs (80 to 81 atoms): 792 to 4,260 s each on 8 vCPUs (AMD EPYC, Intel Xeon).", "DD-RSH-CAM band edges of the host in our DFT code (40 atoms): 56 s on 16 vCPUs (AMD EPYC).", "DD-RSH-CAM relaxation of the host's own cell in our DFT code (40 atoms): 200 s on 8 vCPUs (AMD EPYC).", "DD-RSH-CAM band edges of the host in our DFT code (40 atoms): 292 s on 8 vCPUs (Intel Xeon).", "HSE06 single point, with a search for lower states, in our DFT code (81 atoms): 255 s on 8 vCPUs (Intel Xeon).", "HSE06 single point of a reference in our DFT code (1 atoms): 16 s on 8 vCPUs (AMD EPYC).", "r²SCAN single point, with a search for lower states, in our DFT code, 3 runs (80 to 81 atoms): 114 to 181 s each on 8 vCPUs (AMD EPYC, Intel Xeon).", "r²SCAN single point of a reference in our DFT code (1 atoms): 4 s on 8 vCPUs (AMD EPYC)."]}